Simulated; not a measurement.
{"formula": "Na4PaU3N8", "space_group": "R-3m", "property": "Bader charges", "method": {"name": "r²SCAN, with Bader's analysis of the density", "program": "our DFT code", "known_error": "In our tests on over 100 crystals, our DFT code's and VASP's mean charges of an element differed by 0.01 e in the median, and by about 0.3 e at most, in perchlorates, where our DFT code's match a calculation with all the electrons."}, "notes": ["A Bader charge is not an oxidation state: in a salt it's usually smaller, and in an alloy it also counts how the atoms share the space.", "Our own script averages the atoms' charges, and gives any maximum of the density on a bond between two like atoms of a non-metal or metalloid to those atoms.", "The values leave out spin–orbit coupling.", "The remaining notes are on the crystal's structure and ground state.", "Few compounds of Pa have been made, so a missing competing phase is likelier than usual.", "A partly filled 5f shell has several states in r²SCAN, and a calculation can end in one that is up to 0.1 eV per atom above the lowest, with another gap and another ranking of the magnetic orders. In our tests against measurement, r²SCAN bound U₂N₃ too strongly, by 0.12 to 0.15 eV per atom, though it had UN's formation energy right.", "The ground state's moments on uranium are the spins alone, without the orbital moments that spin–orbit coupling brings. The real moments on uranium, and their order, may be quite different, or they may vanish.", "r²SCAN puts the filled 5f levels of uranium too high and the empty ones too low, so the real gap may be much wider than r²SCAN's.", "With spin–orbit coupling a gap in r²SCAN is usually too narrow, so it needn't be nearer the real one than the gap without.", "r²SCAN can choose the wrong magnetic order, or give one to a crystal that really has none."], "caution": "The crystal's structure or ground state is in some doubt; see the notes after the results.", "structure": {"cell": {"a": 7.066, "c": 16.875}, "sites": [["Na", "3a", 0, 0, 0], ["Na", "9e", 0.5, 0, 0], ["Pa", "3b", 0, 0, 0.5], ["U", "9d", 0.5, 0, 0.5], ["N", "6c", 0, 0, 0.2279], ["N", "18h", 0.165, 0.835, 0.1057]], "relaxed_in": "r²SCAN", "starting_structure": "a calculated one from the Alexandria database"}, "values": {"mean_charges_e": {"Na": 0.84, "Pa": 2.5, "U": 2.35, "N": -1.61}, "mean_basin_volumes_Å3": {"Na": 9.1, "Pa": 17.4, "U": 17.1, "N": 17.2}}, "ground_state": {"method": "r²SCAN", "program": "our DFT code", "energy_above_hull_meV_per_atom": 0, "magnetic_order": "ferrimagnetic", "kind_of_order_is_decided_in_this_method": false}, "notes_on_the_results": {"notes": ["The remaining notes are on the crystal's structure and ground state.", "The magnetic order is undecided, since the lowest states are too close to rank with confidence.", "The gap depends on the order: in r²SCAN and on the same k-points, another state, with opposed spins and no net moment, has a gap that is 0.13 eV wider."]}, "run_times": {"this_property": ["Our DFT code, r²SCAN single point with Bader charges (16 atoms, 6×6×6 k-mesh, spin-polarised): 74 s on 16 vCPUs (Intel Xeon)."]}}